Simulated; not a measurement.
{"what": "Modifying a surface, as before an etch: O replaced by 2 Cl, on bare tetragonal SrTiO₃(001), TiO₂-ended", "coverage": "9 exchanges in the cell, which is 7.4 per nm², or 9/4 for each (1×1) cell of the unreconstructed face (a tetragonal cell, with twice the cubic one's area)", "series": "The coverage changes, through 1, 3, 6 and 9 in the cell.", "method": "Plane-wave PAW DFT in our DFT code, with a smooth cutoff centred on 570 eV, a Γ-centred 2×2 mesh, a dipole correction, and Gaussian smearing of 0.02 eV, extrapolated to zero. Slabs and gases were relaxed in r²SCAN+rVV10. RPBE, rev-vdW-DF2 and HSE06 are single points on the r²SCAN+rVV10 structures and lattice, and of those only rev-vdW-DF2 has dispersion. The cell keeps the untreated lattice, so a modified layer can be strained. Energies have no zero-point, thermal or spin–orbit terms, and none is a barrier. Each slab's energy had a search for lower electronic states, spin-polarised ones included (a lighter one in HSE06). Each gas is the lowest of a few shapes, in each functional's own lowest spin, which needn't be the measured ground state.", "starting_surface": "Sr₁₆Ti₂₄O₆₄, over 121.1 Å². The slab was cut from the bulk crystal, with 5 planes, of which the lowest 2 are held. Its back is bare and relaxed. This slab is the plain cut of the crystal's low-temperature form, and leaves out any reconstruction of the real face.", "search": "Basin hopping with short anneals, on the learned potentials PET-MAD-XS and PET-MAD-S (1.6), which have no spin, tried 15,255 structures, with the added atoms on the surface, in its bonds and beneath it. From the lowest, 400 more were tried on another learned potential. The lowest structures with other added elements were also tried here, first on a learned potential. The surface's own atoms could move, but none was added or lost beyond the exchange, which fixes only the net composition. A structure didn't count if a molecule had come off, if two like added atoms had bonded, if one lay among the held atoms, or if it stood over 6 Å above the starting top. DFT calculated 20 of them and relaxed 14, with PET-MAD-S choosing the optimiser's steps. The lowest in this cell needn't be the real surface's form, nor one that it can reach.", "known_errors": "This surface's values haven't been checked against measurements. On elemental metals, r²SCAN+rVV10 overbound 14 measured adatoms by a mean 12% of their bonds (0.41 eV), and RPBE erred by 5%. Against nine measured enthalpies of reactions among main-group gases, the bare electronic energies were off by a mean 2% (0.16 eV) in r²SCAN+rVV10, 8% in RPBE, 5% in rev-vdW-DF2 and 2% in HSE06. Against four of tungsten's fluorides, which also lack spin–orbit coupling, r²SCAN+rVV10 overbound by a mean 7% (0.9 eV). Removal energies haven't been checked against measurements, and aren't etch rates. They can jump by several eV between coverages, with how well the hole heals. Of about 1,600 whose remaining atoms another calculation also reached, a fifth were over 10% lower with the rest in its lowest known form. RPBE's removal energies can be far below the others'. In one test each on Si, TiN and HfO₂, relaxing the slabs in RPBE at its own volume raised them by 1, 5 and 19% (up to 0.65 eV), which closed under a fifth of that difference. A second search, twice as hard and from another seed, ended over 0.05 eV a cell above or below the first in 3 of 78 plain overlayers, and in 33 of 76 rebuilt layers. Those 33 differed by a median 3% of the mean reaction energy (0.04 eV), and four by over 10%. On the same structures and one k-point, VASP differed from our DFT code by a mean 0.7% in both 173 reaction energies (0.01 eV) and 100 removal energies (0.03 eV). Lower structures can still have been missed. A rebuilt layer's shift of levels depends on the structure that its search ended in, which all the methods share. In 76 such layers a second search moved it by a mean 22% (0.24 eV) in r²SCAN+rVV10, and by up to 2 eV, with a change of sign. It moved 78 plain overlayers' shifts by a mean 4%, and seven of those by 0.05 to 0.5 eV.", "lowest_structure_in_r²SCAN+rVV10": "Back bonds broken in the cell, besides those of the atoms that were exchanged: 20. Added atoms that lie beneath a neighbour: 8. Atoms other than H, N, O, S and halogens that lie over 1.2 Å from the starting places that they best match: 3 Sr (up to 5.4 Å; 3 lifted by over 1.5 Å, and at most 5.4) and 4 Ti (up to 5.2 Å; 4 lifted by over 1.5 Å, and at most 4.8). New bonds among the surface's own atoms: 3 Sr–O and 3 Ti–O.", "reaction_energies_eV (negative is downhill)": [{"reaction": "O(surface) + 2 HCl(g) → 2 Cl(surface) + H₂O(g)", "mean_from_the_starting_surface": {"r²SCAN+rVV10": -1.18, "RPBE": -1.02, "rev-vdW-DF2": -1.09, "HSE06": -1.15}, "methods_on_its_sign": "they agree", "mean_from_6_to_9_in_the_cell": {"r²SCAN+rVV10": -0.45, "RPBE": -0.93, "rev-vdW-DF2": -0.51, "HSE06": -0.62}}, {"reaction": "O(surface) + Cl₂(g) → 2 Cl(surface) + 1/2 O₂(g)", "mean_from_the_starting_surface": {"r²SCAN+rVV10": -0.62, "RPBE": -0.47, "rev-vdW-DF2": -0.39, "HSE06": -0.49}, "methods_on_its_sign": "they agree"}], "taking_off_an_atom": {"about": "The energy to take one atom of the surface into the gas, alone or with ligands from within 5 Å. PET-MAD-S ranked up to 12 unlike atoms that have enough within that reach, mostly with only their own and the nearest others, and DFT relaxed what the easiest of those left behind. That had no further search, so each value is an upper bound on its reaction's energy in this cell. A lone atom was taken from a modified site. Bonds and moves are net changes, since a like atom can drop into the hole. Only these products were tried.", "from_this_surface": [{"leaves_as": "SrCl₂(g)", "its_unpaired_electrons_in_r²SCAN+rVV10": 0, "energy_eV": {"r²SCAN+rVV10": 3.46, "RPBE": 1.51, "rev-vdW-DF2": 3.08, "HSE06": 2.41}, "methods_on_the_sign": "they agree", "bonds_cut": {"Sr–Cl": 5, "Sr–O": 1, "Ti–Cl": 1}, "net_bonds_gained_by_the_rest": {"Ti–Cl": 1, "Sr–O": 1, "Sr–Cl": -1}, "its_ligands": "It had 2 of its 2 ligands already.", "atoms_tried": 2, "largest_move_of_the_rest_Å": 1.68}, {"leaves_as": "TiCl₄(g)", "its_unpaired_electrons_in_r²SCAN+rVV10": 0, "energy_eV": {"r²SCAN+rVV10": 1.87, "RPBE": 0.25, "rev-vdW-DF2": 1.58, "HSE06": 0.98}, "methods_on_the_sign": "they agree", "bonds_cut": {"Ti–O": 1, "Sr–Cl": 2, "Ti–Cl": 1}, "net_bonds_gained_by_the_rest": {"Sr–O": 1}, "its_ligands": "It had 3 of its 4 ligands, and took 1 from other atoms.", "atoms_tried": 3, "largest_move_of_the_rest_Å": 1.8}]}, "the_modified_layer": {"about": "All in r²SCAN+rVV10, as means over each group. For the surface's own atoms, two numbers are the values before and after the modification. Bonds are judged by distance. A back bond joins two of the starting surface's atoms, other than H and terminal groups, and counts as broken once it's 25% longer or another atom has gone into it. ICOHP (more negative for a stronger covalent bond, and not a bond energy) and the bond order ICOBI come from our DFT code's own, still provisional projection, and compare only between bonds of the same elements. Bader's charges are left out where their basins are in doubt. Löwdin's depend on the projection, and show only trends.", "added_atoms": [{"atoms": "5 Cl, bonded to 1 Sr and 1 Ti", "height_over_those_Å": 1.29, "Bader_charge_e": -0.65, "Löwdin_charge_e": -0.42, "Cl–Sr": {"length_Å": 3.004, "range_Å": [2.89, 3.1], "ICOHP_eV": -0.79, "ICOBI": 0.1}, "Cl–Ti": {"length_Å": 2.316, "range_Å": [2.23, 2.42], "ICOHP_eV": -3.8, "ICOBI": 0.73}}, {"atoms": "3 Cl, bonded to 1 Ti", "height_over_those_Å": 0.6, "Bader_charge_e": -0.54, "Löwdin_charge_e": -0.28, "Cl–Ti": {"length_Å": 2.196, "range_Å": [2.17, 2.22], "ICOHP_eV": -4.83, "ICOBI": 1.03}}, {"atoms": "2 Cl, bonded to 1 Sr and 1 Ti, with at least one of those over 0.6 Å above it", "height_over_those_Å": -0.25, "Bader_charge_e": -0.7, "Löwdin_charge_e": -0.5, "Cl–Ti": {"length_Å": 2.383, "range_Å": [2.33, 2.44], "ICOHP_eV": -3.28, "ICOBI": 0.57}, "Cl–Sr": {"length_Å": 2.872, "ICOHP_eV": -0.94, "ICOBI": 0.12}}, {"atoms": "2 Cl, bonded to 2 Sr and 1 Ti, with at least one of those over 0.6 Å above it", "height_over_those_Å": 0.81, "Bader_charge_e": -0.73, "Löwdin_charge_e": -0.52, "Cl–Ti": {"length_Å": 2.482, "range_Å": [2.44, 2.53], "ICOHP_eV": -2.58, "ICOBI": 0.43}, "Cl–Sr": {"length_Å": 2.956, "range_Å": [2.87, 3.09], "ICOHP_eV": -0.83, "ICOBI": 0.11}}, {"atoms": "1 Cl, bonded to 3 Sr and 1 Ti, with at least one of those over 0.6 Å above it", "height_over_those_Å": 0.73, "Bader_charge_e": -0.77, "Löwdin_charge_e": -0.6, "Cl–Sr": {"length_Å": 2.969, "range_Å": [2.89, 3.12], "ICOHP_eV": -0.83, "ICOBI": 0.1}, "Cl–Ti": {"length_Å": 2.649, "ICOHP_eV": -1.82, "ICOBI": 0.3}}, {"atoms": "1 Cl, bonded to 3 Sr and 1 Ti", "height_over_those_Å": 1.07, "Bader_charge_e": -0.74, "Löwdin_charge_e": -0.54, "Cl–Sr": {"length_Å": 2.933, "range_Å": [2.86, 3.03], "ICOHP_eV": -0.81, "ICOBI": 0.1}, "Cl–Ti": {"length_Å": 2.51, "ICOHP_eV": -2.39, "ICOBI": 0.37}}, {"atoms": "1 Cl, bonded to 3 Sr, with at least one of those over 0.6 Å above it", "height_over_those_Å": -0.49, "Bader_charge_e": -0.79, "Löwdin_charge_e": -0.71, "Cl–Sr": {"length_Å": 2.901, "range_Å": [2.86, 2.93], "ICOHP_eV": -0.92, "ICOBI": 0.13}}, {"atoms": "1 Cl, bonded to 1 Sr and 2 Ti, with at least one of those over 0.6 Å above it", "height_over_those_Å": 0.74, "Bader_charge_e": -0.71, "Löwdin_charge_e": -0.48, "Cl–Ti": {"length_Å": 2.595, "range_Å": [2.53, 2.66], "ICOHP_eV": -1.91, "ICOBI": 0.32}, "Cl–Sr": {"length_Å": 2.905, "ICOHP_eV": -0.85, "ICOBI": 0.1}}, {"atoms": "1 Cl, bonded to 2 Sr", "height_over_those_Å": 1.81, "Bader_charge_e": -0.79, "Löwdin_charge_e": -0.73, "Cl–Sr": {"length_Å": 2.782, "ICOHP_eV": -1.27, "ICOBI": 0.19}}, {"atoms": "1 Cl, bonded to 2 Ti, with at least one of those over 0.6 Å above it", "height_over_those_Å": 0.94, "Bader_charge_e": -0.64, "Löwdin_charge_e": -0.33, "Cl–Ti": {"length_Å": 2.482, "range_Å": [2.3, 2.67], "ICOHP_eV": -2.68, "ICOBI": 0.46}}], "lowest_and_highest_added_atom_over_the_starting_top_Å": [-1.51, 5.62], "mean_distance_to_the_nearest_like_added_atom_Å": {"Cl": 3.36}, "the_surface's_atoms": [{"atoms": "1 Sr, bonded to 1 Cl of the added atoms", "rise_Å": -0.12, "Bader_charge_e": [1.62, 1.63], "change_of_Löwdin_charge_e": -0.01, "back_bonds_an_atom": {"before": 8.0, "kept": 5.0, "broken": 2.0, "lost_in_the_exchange": 1.0, "new": {"O": 4.0}}, "kept_back_bonds": {"to": "O", "length_Å": [2.702, 2.745], "ICOHP_eV": [-0.57, -0.52], "ICOBI": [0.063, 0.058]}}, {"atoms": "3 Sr, bonded to 2 Cl of the added atoms", "rise_Å": -0.24, "Bader_charge_e": [1.62, 1.61], "change_of_Löwdin_charge_e": -0.02, "back_bonds_an_atom": {"before": 8.0, "kept": 4.7, "broken": 0.7, "lost_in_the_exchange": 2.7, "new": {"O": 2.3}}, "kept_back_bonds": {"to": "O", "length_Å": [2.697, 2.694], "ICOHP_eV": [-0.58, -0.57], "ICOBI": [0.064, 0.065]}}, {"atoms": "2 lifted Sr, bonded to 5 Cl of the added atoms", "rise_Å": 3.01, "Bader_charge_e": [1.62, 1.66], "change_of_Löwdin_charge_e": -0.05, "back_bonds_an_atom": {"before": 8.0, "kept": 1.0, "broken": 3.0, "lost_in_the_exchange": 4.0}, "kept_back_bonds": {"to": "O", "length_Å": [2.691, 2.597], "ICOHP_eV": [-0.57, -0.8], "ICOBI": [0.062, 0.098]}}, {"atoms": "1 lifted Sr, bonded to 6 Cl of the added atoms", "rise_Å": 5.39, "Bader_charge_e": [1.62, 1.63], "change_of_Löwdin_charge_e": -0.07, "back_bonds_an_atom": {"before": 8.0, "kept": 1.0, "broken": 6.0, "lost_in_the_exchange": 1.0}, "kept_back_bonds": {"to": "O", "length_Å": [2.727, 2.757], "ICOHP_eV": [-0.56, -0.48], "ICOBI": [0.065, 0.054]}}, {"atoms": "7 Ti, bonded to 1 Cl of the added atoms", "rise_Å": -0.01, "Bader_charge_e": [2.31, 2.28], "change_of_Löwdin_charge_e": -0.04, "back_bonds_an_atom": {"before": 5.4, "kept": 4.6, "broken": 0.1, "lost_in_the_exchange": 0.7}, "kept_back_bonds": {"to": "O", "length_Å": [1.931, 1.906], "ICOHP_eV": [-4.84, -5.08], "ICOBI": [0.75, 0.774]}}, {"atoms": "1 lifted Ti, bonded to 2 Cl of the added atoms", "rise_Å": 1.68, "Bader_charge_e": [2.29, 2.23], "change_of_Löwdin_charge_e": -0.07, "back_bonds_an_atom": {"before": 5.0, "kept": 2.0, "broken": 1.0, "lost_in_the_exchange": 2.0, "new": {"O": 1.0}}, "kept_back_bonds": {"to": "O", "length_Å": [1.941, 1.784], "ICOHP_eV": [-4.77, -6.68], "ICOBI": [0.765, 1.126]}}, {"atoms": "3 lifted Ti, bonded to 3 Cl of the added atoms", "rise_Å": 3.3, "Bader_charge_e": [2.29, 2.12], "change_of_Löwdin_charge_e": -0.17, "back_bonds_an_atom": {"before": 5.0, "kept": 0.7, "broken": 0.7, "lost_in_the_exchange": 3.7, "new": {"O": 0.7}}, "kept_back_bonds": {"to": "O", "length_Å": [1.956, 1.765], "ICOHP_eV": [-4.58, -6.93], "ICOBI": [0.728, 1.21]}}], "broken_back_bonds_in_the_cell": 20}, "levels_eV": {"about": "The edges are the highest filled and lowest empty levels on the mesh, from the vacuum over the top face. The whole slab's are often states of its untreated back, so the upper half's take only levels with a third or more of their weight above about the starting slab's middle, and can jump by 1 eV or more as a level crosses that share. They are a thin slab's, which may be surface states, and aren't the bulk's ionisation energy or electron affinity.", "edges": {"r²SCAN+rVV10": {"before": {"whole_slab": [-5.5, -3.78], "upper_half": [-5.5, -3.78]}, "after": {"whole_slab": [-6.69, -4.96], "upper_half": [-7.34, -4.96]}}, "HSE06": {"before": {"whole_slab": [-6.16, -3.3], "upper_half": [-6.16, -3.3]}, "after": {"whole_slab": [-7.36, -4.49], "upper_half": [-7.99, -4.49]}}}, "rise_of_the_vacuum_level_over_the_held_atoms'_potential": {"r²SCAN+rVV10": 1.19, "RPBE": 1.29, "rev-vdW-DF2": 1.1, "HSE06": 1.2}}, "other_structures": {"others_that_r²SCAN+rVV10_relaxed_to_within_0.01_to_0.2_eV_a_cell": 5, "some_with_other_sites_or_bonds (which needn't be the next lowest)": [{"r²SCAN+rVV10_energy_above_this_one_eV_a_cell": 0.03, "added_atoms": "4 Cl bonded to 1 Ti; 3 Cl bonded to 1 Sr and 1 Ti; 2 Cl bonded to 1 Sr and 1 Ti, with at least one of those over 0.6 Å above it; 2 Cl bonded to 2 Sr and 1 Ti; 2 Cl bonded to 2 Sr and 1 Ti, with at least one of those over 0.6 Å above it; 1 Cl bonded to 1 Sr and 2 Ti, with at least one of those over 0.6 Å above it; 1 Cl bonded to 2 Sr; 1 Cl bonded to 2 Ti; 1 Cl bonded to 2 Ti, with at least one of those over 0.6 Å above it; 1 Cl bonded to 3 Sr and 1 Ti. Broken bonds of the surface's own: 17. New ones: 5."}]}, "structure": {"about": "Relaxed in r²SCAN+rVV10, in Cartesian Å, and without its 40 deepest atoms.", "cell": [[11.005, 0.0, 0.0], [0.0, 11.005, 0.0], [0.0, 0.0, 27.0]], "added": ["Cl 6.60 5.77 15.41", "Cl 10.20 5.49 15.38", "Cl 8.03 2.63 14.91", "Cl 2.78 6.53 14.84", "Cl 1.42 9.68 14.71", "Cl 0.27 2.07 13.63", "Cl 4.94 9.39 13.54", "Cl 8.43 7.83 13.14", "Cl 5.02 5.69 12.38", "Cl 0.79 4.90 12.23", "Cl 4.01 2.14 11.66", "Cl 8.99 1.29 11.30", "Cl 0.04 9.50 11.27", "Cl 6.65 8.11 10.56", "Cl 3.36 10.22 10.04", "Cl 6.07 0.01 8.40", "Cl 8.21 2.66 8.34", "Cl 0.15 10.92 8.28"], "others": ["Ti 8.29 4.74 14.45", "Sr 0.30 7.55 13.34", "Ti 3.84 7.51 13.14", "O 8.38 4.89 12.70", "Sr 2.11 0.17 12.46", "O 2.68 7.88 11.97", "Ti 10.80 2.73 11.41", "Ti 8.08 6.20 11.38", "O 1.20 2.00 10.61", "O 9.51 6.41 10.40", "O 7.06 5.24 10.22", "O 10.23 3.81 10.11", "O 1.15 7.02 9.82", "Ti 2.74 2.96 9.75", "Ti 5.28 5.53 9.73", "Ti 0.11 5.49 9.73", "Ti 2.59 8.04 9.72", "O 3.99 6.89 9.70", "O 4.38 4.01 9.57", "O 1.70 4.38 9.48", "Sr 8.76 9.86 9.47", "O 2.81 2.45 8.04", "O 5.66 5.68 7.95", "O 10.82 5.47 7.95", "O 2.71 8.21 7.89", "Sr 8.24 5.65 7.83", "O 8.12 8.21 7.81", "Sr 0.05 2.77 7.77", "Sr 5.45 8.28 7.71", "Sr 5.43 2.74 7.66", "Sr 2.74 5.57 7.58", "O 1.42 4.08 6.06", "O 4.16 4.16 6.04", "Ti 8.26 8.33 6.03", "O 6.91 4.11 5.98", "Ti 2.59 8.36 5.97", "O 4.15 9.66 5.94", "O 9.65 4.13 5.93", "O 4.19 6.90 5.93", "Ti 2.70 2.62 5.91", "Ti 10.91 5.57 5.90", "O 9.72 1.44 5.89", "O 4.23 1.43 5.87", "Ti 5.50 5.56 5.86", "Ti 10.91 10.94 5.86", "O 9.62 6.86 5.84", "O 6.90 6.85 5.84", "O 1.43 6.82 5.84", "Ti 8.22 2.68 5.83", "O 1.38 1.39 5.82", "Ti 5.48 10.94 5.81", "O 9.60 9.69 5.81", "O 6.80 9.59 5.80", "O 6.90 1.40 5.79", "O 1.34 9.63 5.73"]}, "beyond_DFT": {"method": "The RPA is exact exchange and the random-phase approximation's correlation on PBEsol's orbitals, in our DFT code, as single points without spin on the r²SCAN+rVV10 structures, and rSE adds renormalised single excitations. The slabs have one shifted k-point, or 2×2 where that needed a large correction, and 10 Å or more of vacuum, and the response a cutoff of 200 eV, with our DFT code's own corrections for the mesh and that cutoff. A 2×2 mesh moved three such energies by at most 2%, and six with large corrections by 1 to 22% (about 0.02 eV at most). 400 eV moved three on Si(100) by about 1%. These values haven't been checked against measurements.", "k_mesh": "1×1", "reaction": "O(surface) + 2 HCl(g) → 2 Cl(surface) + H₂O(g)", "mean_from_the_starting_surface_eV": {"RPA": -1.06, "RPA+rSE": -0.84}, "doubts": ["rSE may overbind on a metal with an empty d shell: against 13 measured adsorptions on TiO₂ it did so by a mean 29% (0.23 eV), where the plain RPA erred by 8%."]}, "run_times": ["r²SCAN+rVV10 relaxation of the starting surface in our DFT code, with other functionals' single points (104 atoms): 1,175 s on 16 vCPUs (Intel Xeon).", "r²SCAN+rVV10 relaxations of a gas in our DFT code, with other functionals' single points, 6 runs (2 to 5 atoms): 93 to 800 s each on 8 vCPUs (AMD EPYC).", "relaxations with the treatment undone, on the learned potential PET-MAD-S (1.6): 247 s on 16 vCPUs (AMD EPYC 9755).", "HSE06 single points in our DFT code, from r²SCAN+rVV10's states, 2 runs (104 to 113 atoms): 51 to 113 s each on one H100.", "basin hopping on the learned potentials PET-MAD-XS and PET-MAD-S (1.6), 2 runs (113 atoms): 3,801 to 4,627 s each on 16 vCPUs (AMD EPYC, Intel Xeon).", "random changes to structures, with no calculation, 2 runs: 10 to 12 s each on 4 vCPUs (AMD EPYC).", "relaxations with a learned potential, and not DFT, 3 runs (113 atoms): 2 to 18 s each on one shared H100.", "r²SCAN+rVV10 relaxations of a coverage's candidates in our DFT code, with other functionals' single points (113 atoms): 5,505 s on 16 vCPUs (Intel Xeon 6975P-C).", "r²SCAN+rVV10 relaxations of the surfaces that products leave behind, in our DFT code, with other functionals' single points (110 atoms): 3,969 s on 16 vCPUs (Intel Xeon Platinum 8259CL).", "the RPA on PBEsol's orbitals, in our DFT code, 4 runs (2 to 113 atoms): 12 to 72 s each on one H100."]}